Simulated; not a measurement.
{"formula": "PoS", "space_group": "P1", "property": "one free layer's structure and bands, and the energy to peel it off the crystal", "method": {"name": "r²SCAN+rVV10", "program": "dft", "known_error": "In our tests its exfoliation energies lay within the wide scatter of measurements for three crystals and 35% under the one measurement for a fourth, the gaps of 11 monolayers were on average a fifth narrower than tunnelling spectra give on a substrate (which itself narrows them), and the ionisation energies of three dichalcogenides were within 0.15 eV of the usual values on a substrate, so that with the narrow gaps their affinities came out 0.4 to 0.6 eV too large, while wide-gap BN's ionisation energy was 1.5 eV too small."}, "notes": ["Energies are for each Å² that the layer has in the crystal.", "A layer's two faces differ, and the crystal's layers all point one way, so the free layer's energy includes that of the field across it, which the crystal lacks.", "X lies along the layer's a, and Y along its b.", "The layer is polar, so its ionisation energies and affinities are for its lower face and then its upper one, by the heights in its structure.", "The layer's values leave out spin–orbit coupling, which can narrow a gap by up to about 1 eV, and move its edges, where they have Po states.", "The layer was relaxed with about 14 Å of vacuum between its images, keeping its symmetry, and wasn't tested for distortions or unstable vibrations. Its cell is converged to about 0.3% by its stress, with any steps made between relaxations in fixed cells.", "The space group and the ground state are the bulk crystal's, as are the sizes of the errors in the later notes, though their warnings about the method hold for the layer too.", "The remaining notes are on the crystal's structure and ground state.", "Rough estimates, from structures that learned potentials relaxed, put some other structures of this formula higher, and DFT didn't calculate them.", "Nearly all the compounds of Po from which the hull is built are copies of like elements' compounds, so a missing competing phase is likelier than usual.", "The ground state's two gaps alone don't show whether spin–orbit coupling has inverted the bands.", "Without spin–orbit coupling, the gap in r²SCAN+rVV10 of a compound of Pb, Bi or Po can be far wider than the real one, as it is in PbTe and Bi₂Te₃.", "With spin–orbit coupling a gap in r²SCAN+rVV10 is usually too narrow, unless the bands are inverted, so it needn't be nearer the real one than the gap without."], "caution": "Some of these results are doubtful; see the notes after them.", "structure": {"free_layer": {"layer_group_in_its_standard_setting": "pm11", "cell": {"a": 4.029, "b": 10.322, "gamma": 90.0}, "columns": ["element", "x", "y", "height_Å"], "atoms": [["Po", 0.5, 0.6744, -0.977], ["Po", 0.0, 0.4763, 0.113], ["Po", 0.0, 0.0004, 0.172], ["S", 0.5, 0.1711, -0.592], ["S", 0.5, 0.8308, 0.973], ["S", 0.5, 0.3023, 0.977]], "relaxed_in": "r²SCAN+rVV10"}, "bulk_crystal": {"cell": {"a": 4.104, "b": 4.424, "c": 10.712, "alpha": 88.86, "beta": 89.45, "gamma": 63.56}, "sites": [["Po", "1a", 0, 0, 0], ["Po", "1a", -0.0056, 0.984, 0.5287], ["Po", "1a", 0.6769, 0.6835, 0.3382], ["S", "1a", 0.4402, 0.2094, 0.6993], ["S", "1a", 0.4628, 0.1716, 0.1673], ["S", "1a", 0.6343, 0.8254, 0.8338]], "relaxed_in": "r²SCAN+rVV10", "starting_structure": "a guess, made by putting other elements into another crystal's structure, with its cell estimated from like compounds, by learned potentials and a fit to DFT's volumes"}}, "values": {"exfoliation_energy_meV_per_Å2": 23.0, "exfoliation_energy_meV_per_atom": 168, "layer_band_gap_eV": 1.32, "layer_gap_is_direct": false, "layer_least_direct_gap_eV": 1.55, "layer_valence_top_at": "Γ", "layer_conduction_bottom_at": "Y", "layer_ionisation_energy_eV": [5.02, 5.75], "layer_electron_affinity_eV": [3.71, 4.44], "layer_step_in_vacuum_level_eV": 0.73, "layer_magnetic_order": "none", "layer_thickness_between_outermost_nuclei_Å": 1.95, "layer_strain_when_freed_percent": {"least": -3.8, "greatest": -1.7}, "layer_spacing_in_the_crystal_Å": 3.96, "shortest_contact_between_layers_Å": 3.35}, "ground_state": {"method": "r²SCAN+rVV10", "program": "dft", "energy_above_hull_meV_per_atom": 7, "magnetic_order": "none"}, "notes_on_the_results": {"notes": ["Where the edges lie is less sure than the gap, since other valleys may come close.", "The layer's gap in HSE06 isn't given, since that is set up only for a layer with a gap of its own whose two faces' vacuum levels differ by under 0.5 eV.", "In the DFT code's r²SCAN+rVV10, with no dipole correction, the layer's gap is 1.14 eV with spin–orbit coupling and 1.32 eV without. Without the dipole correction, the field of the layer's images can move both these results, so neither can be set against the 1.32 eV that it has with that correction.", "The gap with spin–orbit coupling isn't given as a value, since its run lacks a dipole correction.", "The shortest contact between the crystal's layers is Po–S, which may be partly a chemical bond, unlike those in the van der Waals crystals of our tests."]}, "run_times": {"this_property": ["r²SCAN+rVV10 single point, 12 runs (6 atoms, 240 k-points): 11 to 31 s each on 16 vCPUs, summing to 4.5 min.", "r²SCAN+rVV10 single point, 3 runs (6 atoms, cell with vacuum): from 80 s (8 k-points) to 2.0 min (18 k-points) on 4 vCPUs (Intel Xeon), summing to 5.1 min.", "r²SCAN+rVV10 relaxation in a fixed cell, 8 runs (6 atoms, 24 k-points, cell with vacuum): from 53 s (4 steps) to 2.8 min (8 steps) on 16 vCPUs, summing to 16 min.", "r²SCAN+rVV10 single point with band energies, 4 runs (6 atoms, cell with vacuum): from 34 s (16 k-points, bands at 53 k-points) to 54 s (18 k-points, bands at 53 k-points) on 16 vCPUs (Intel Xeon), summing to 2.7 min.", "r²SCAN+rVV10 single point with band energies, 2 runs (6 atoms, bands at 25 k-points, cell with vacuum): 1.9 min (18 k-points) and 1.9 min (16 k-points) on 4 vCPUs (Intel Xeon).", "r²SCAN+rVV10+SOC single point with band energies, 2 runs (6 atoms, 8 k-points, cell with vacuum): 64 s (bands at 13 k-points) and 2.8 min (with a search for the band edges over many further k-points) on 16 vCPUs (Intel Xeon).", "Together these used 7.8 vCPU-hours."]}}